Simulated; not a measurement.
{"formula": "HfZrRu", "space_group": "I4mm", "property": "orbital make-up of the electronic states", "method": {"name": "r²SCAN, with Löwdin's projections of the states", "program": "our DFT code", "known_error": "In our tests on 61 crystals, our DFT code and VASP agreed within 0.05 eV on a centre and 1 point on a share nine times in ten, but another choice of orbitals often changes a share by 10 to 60% of itself, and typically moves a centre by 0.1 eV, or by 0.3 for an early metal's d and 0.7 for a metal's p."}, "notes": ["Our DFT code projects the states on free atoms' orbitals, made orthogonal by Löwdin's method, and our own script averages over energy, so counts and shares are approximate.", "A shell's centre is the mean energy of the middle 80% of its filled states, over all its element's atoms, and its marks are the means around their 10% and 90% points. Its count includes its share of the bonds, so a formally empty shell has one too.", "Energies are from the Fermi level, and states are counted down to −12 eV, or −17 for Hf 5d and Zr 4d. A shell may have gaps between its marks, so its centre is a mean and needn't be a level. Weight in a distant band can pull a mark far out, and the centre too.", "Densities of states are of both spins, and are converged to about 5%, except beside narrow peaks and in dips. Those at the Fermi level are averaged over about 0.1 eV, so beside a steep edge they take in its tail.", "The rest of the states lies in shells that aren't named, such as most elements' outer s, or in no orbital, as between the atoms. Most metals' empty p shells aren't projected on, so their neighbours' counts and shares take in part of that weight.", "These states are calculated without spin–orbit coupling, which would split Hf 5d."], "values": {"filled_shells": {"Hf 5d": {"electrons_per_atom": 2.9, "centre_eV": -1.91, "lower_mark_eV": -3.8, "upper_mark_eV": -0.3}, "Zr 4d": {"electrons_per_atom": 3.0, "centre_eV": -1.78, "lower_mark_eV": -3.8, "upper_mark_eV": -0.3}, "Ru 4d": {"electrons_per_atom": 7.4, "centre_eV": -2.57, "lower_mark_eV": -3.9, "upper_mark_eV": -1.2}}, "states_at_the_fermi_level_per_eV_per_atom": 0.91, "mean_states_per_eV_per_atom_in_ranges_from_the_fermi_level": {"−1.5 to 0 eV": 0.92, "−0.3 to 0 eV": 1.04, "0 to 0.3 eV": 0.76, "0 to 1.5 eV": 0.59}, "shares_at_the_fermi_level_percent": {"Zr 4d": 32, "Hf 5d": 29, "Ru 4d": 21, "the rest": 18}, "states_at_the_fermi_level_per_eV_per_atom_of_its_element": {"Hf 5d": 0.8, "Zr 4d": 0.87, "Ru 4d": 0.58}}, "structure": {"cell": {"a": 3.268, "c": 10.54}, "sites": [["Hf", "2a", 0, 0, 0], ["Zr", "2a", 0, 0, 0.3041], ["Ru", "2a", 0, 0, 0.6485]], "relaxed_in": "r²SCAN", "starting_structure": "a calculated one from the Alexandria database"}, "ground_state": {"method": "r²SCAN", "program": "our DFT code", "energy_above_hull_meV_per_atom": 104, "magnetic_order": "none"}, "notes_on_the_results": {"notes": ["Within 1.5 eV of the Fermi level the density of states, per eV and atom and averaged over about 0.1 eV, is highest (1.56) at −0.40 eV. It stays above half of that from −0.68 to +0.13 eV. Within 1.5 eV of the Fermi level it is lowest (0.34) at +0.70 eV."]}, "run_times": {"this_property": ["Our DFT code, r²SCAN single point with density of states (3 atoms, 11×11×11 k-mesh, 21×21×21 k-mesh for the density of states): 59 s on 4 vCPUs (Intel Xeon)."]}}